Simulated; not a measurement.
{"formula": "Ni7IrZn4", "space_group": "P-1", "property": "orbital make-up of the electronic states", "method": {"name": "r²SCAN, with Löwdin's projections of the states", "program": "our DFT code", "known_error": "In our tests on 61 crystals, our DFT code and VASP agreed within 0.05 eV on a centre and 1 point on a share nine times in ten, but another choice of orbitals often changes a share by 10 to 60% of itself, and typically moves a centre by 0.1 eV, or by 0.3 for an early metal's d and 0.7 for a metal's p."}, "notes": ["Our DFT code projects the states on free atoms' orbitals, made orthogonal by Löwdin's method, and our own script averages over energy, so counts and shares are approximate.", "A shell's centre is the mean energy of the middle 80% of its filled states, over all its element's atoms, and its marks are the means around their 10% and 90% points. Its count includes its share of the bonds, so a formally empty shell has one too.", "In our tests against measurement (in arXiv:1505.05245 and arXiv:2007.11150), r²SCAN put the d states of Zn and Cd 1.6 to 3.2 eV too high.", "Energies are from the Fermi level, and states are counted down to −12 eV, or −17 for Zn 3d. A shell may have gaps between its marks, so its centre is a mean and needn't be a level. Weight in a distant band can pull a mark far out, and the centre too.", "Densities of states are of both spins, and are converged to about 5%, except beside narrow peaks and in dips. Those at the Fermi level are averaged over about 0.1 eV, so beside a steep edge they take in its tail.", "The rest of the states lies in shells that aren't named, such as most elements' outer s, or in no orbital, as between the atoms. Most metals' empty p shells aren't projected on, so their neighbours' counts and shares take in part of that weight.", "These states are calculated without spin–orbit coupling, which would split Ir 5d."], "structure": {"cell": {"a": 4.417, "b": 5.037, "c": 6.659, "alpha": 79.7, "beta": 72.03, "gamma": 89.91}, "sites": [["Ni", "1a", 0, 0, 0], ["Ni", "2i", 0.1677, 0.4192, 0.3345], ["Ni", "2i", 0.3313, 0.8319, 0.6663], ["Ni", "2i", 0.497, 0.7465, 0.9976], ["Ir", "1c", 0, 0.5, 0], ["Zn", "2i", 0.1746, 0.9268, 0.3284], ["Zn", "2i", 0.3339, 0.3295, 0.6659]], "relaxed_in": "r²SCAN", "starting_structure": "a calculated one from the Alexandria database"}, "values": {"filled_shells": {"Ni 3d": {"electrons_per_atom": 9.0, "centre_eV": -1.72, "lower_mark_eV": -3.6, "upper_mark_eV": -0.5}, "Ir 5d": {"electrons_per_atom": 8.2, "centre_eV": -3.48, "lower_mark_eV": -5.5, "upper_mark_eV": -0.6}, "Zn 3d": {"electrons_per_atom": 10.0, "centre_eV": -7.47, "lower_mark_eV": -7.9, "upper_mark_eV": -6.7}}, "states_at_the_fermi_level_per_eV_per_atom": 0.75, "mean_states_per_eV_per_atom_in_ranges_from_the_fermi_level": {"−1.5 to 0 eV": 1.72, "−0.3 to 0 eV": 0.96, "0 to 0.3 eV": 0.63, "0 to 1.5 eV": 0.44}, "shares_at_the_fermi_level_percent": {"Ni 3d": 71, "Ir 5d": 13, "Zn 3d": 1, "the rest": 15}, "states_at_the_fermi_level_per_eV_per_atom_of_its_element": {"Ni 3d": 0.92, "Ir 5d": 1.2, "Zn 3d": 0.014}}, "ground_state": {"method": "r²SCAN", "program": "our DFT code", "energy_above_hull_meV_per_atom": 39, "magnetic_order": "none"}, "notes_on_the_results": {"notes": ["Within 1.5 eV of the Fermi level the density of states, per eV and atom and averaged over about 0.1 eV, is highest (2.44) at −0.65 eV. It stays above half of that from −2.78 to −0.28 eV, which reaches beyond those 1.5 eV. Within 1.5 eV of the Fermi level it is lowest (0.32) at +1.15 eV."]}, "run_times": {"this_property": ["Our DFT code, r²SCAN single point with density of states (12 atoms, 378 k-points, 2,288-point k-mesh for the density of states): 3.1 min on 16 vCPUs (Intel Xeon)."]}}